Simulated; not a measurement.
{"formula": "MgCrF5", "space_group": "C2/c", "property": "lattice thermal conductivity", "of": {"temperature_K": 300}, "method": {"name": "harmonic phonons by finite displacements in r²SCAN+U", "program": "Our DFT code for the forces and phonopy 4.13 for the interpolation, with our own scripts for the force constants and sums", "known_error": "In our tests of r²SCAN, 11 of 136 crystals with a measured structure had an imaginary mode, and in 7 crystals whose lowest mode was at 20i to 73i cm⁻¹, VASP's lay within 9 cm⁻¹ of it."}, "notes": ["Wavevectors q are in the reciprocal axes of the conventional cell.", "The remaining notes are on the crystal's structure and ground state.", "In our tests on five chlorides and bromides, the gap in r²SCAN with a U was up to 1.5 eV too narrow. We have tested no fluoride, whose gap may be several eV too narrow.", "r²SCAN+U can choose the wrong magnetic order, or give one to a crystal that really has none."], "caution": "The crystal's structure or ground state is in some doubt; see the notes after the results.", "structure": {"cell": {"a": 8.374, "b": 6.105, "c": 7.251, "beta": 115.75}, "sites": [["Mg", "4e", 0, 0.4708, 0.25], ["Cr", "4a", 0, 0, 0], ["F", "4e", 0, 0.1121, 0.25], ["F", "8f", 0.0219, 0.3035, 0.9576], ["F", "8f", 0.247, 0.0404, 0.6346]], "relaxed_in": "r²SCAN+U (U = 1 eV on Cr)", "starting_structure": "a calculated one from the Materials Project"}, "values": {"conductivity_W_per_m_K": null}, "ground_state": {"method": "r²SCAN+U", "program": "our DFT code", "energy_above_hull_meV_per_atom": 50, "magnetic_order": "ferromagnetic", "kind_of_order_is_decided_in_this_method": false}, "notes_on_the_results": {"notes": ["No conductivity was calculated, since the Boltzmann equation needs every phonon to be real.", "There are imaginary modes at 2 of the 6 wavevectors that were calculated. The lowest calculated mode is 51i cm⁻¹ at q = (1/2, 1/2, 0). It has 54% of its kinetic energy on F, 25% on Cr and 22% on Mg, and moves the atoms mostly along c. F moves furthest. So the crystal would distort at 0 K, unless zero-point motion prevents it. Heat can make such a structure stable, which harmonic phonons can't show.", "The remaining notes are on the crystal's structure and ground state.", "Another structure of this formula, one built by analogy with a form of BaCrF₅, in space group P2_12_12_1, lies 7 meV per atom below the crystal.", "The magnetic order is undecided, since the lowest states are too close to rank with confidence.", "The gap depends on the order: in r²SCAN+U and on the same k-points, another state, with opposed spins and no net moment, has a gap that is 0.17 eV wider."]}, "run_times": {"this_property": ["Our DFT code, r²SCAN+U single point (14 atoms, 96 k-points, spin-polarised): 28 s on 4 vCPUs (AMD EPYC).", "Our DFT code, r²SCAN+U single point, 107 runs (spin-polarised): from 9 s (14 atoms, 96 k-points) to 30 s (28 atoms, 48 k-points) on 16 vCPUs (AMD EPYC), summing to 39 min.", "Our DFT code, PBEsol+U single point (14 atoms, 60 k-points, spin-polarised): 10 s on 4 vCPUs (AMD EPYC).", "Our DFT code, PBEsol+U single point (14 atoms, 245 k-points, spin-polarised): 11 s on 16 vCPUs (AMD EPYC).", "Our DFT code, PBEsol+U relaxation (14 atoms, 60 k-points, spin-polarised, 5 steps): 8 s on 16 vCPUs (AMD EPYC).", "Our DFT code, PBEsol+U single point with band energies, 2 runs (14 atoms, 245 k-points, spin-polarised): 13 s (bands at 29 k-points) and 20 s (bands at 115 k-points) on 16 vCPUs (AMD EPYC).", "Our DFT code, PBEsol+U DFPT permittivity and Born charges with their ground state (14 atoms, 100 k-points, further k-points of its own for the field's response, spin-polarised): 28 s on 16 vCPUs (AMD EPYC).", "phonopy, phonon spectrum and thermal properties from given force constants (14 atoms): 4 s on 4 vCPUs (AMD EPYC).", "phonopy, phonon density of states from given force constants (14 atoms): 2 s on 4 vCPUs (AMD EPYC).", "Together these used 11 vCPU-hours."]}}